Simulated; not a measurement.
{"formula": "LiCe2AgO2Te2", "space_group": "P-4m2", "property": "relaxed structure and formation energy", "method": {"name": "r²SCAN", "program": "dft", "known_error": "On compounds other than oxides and halides in our tests, it missed measured formation enthalpies by 0.06 eV per atom and volumes by 1.6% on average. Its competing phases and elements may have used any of our builds. Put on one zero, their energies agreed within 0.13 meV per atom in nine of ten, but about one magnetic run in fifty ended in another state."}, "notes": ["A learned potential took the relaxation's first steps, and DFT finished it. No distortion of lower symmetry was looked for, except any that an order of spins or orbitals brings, so the crystal may be unstable against one.", "The values with spin–orbit coupling rest on a further run, with no atom moved and the spins started along c. All the others leave it out.", "The hull is built from a list of measured and predicted phases of these elements, in the same method. Most of those were relaxed by a learned potential and then loosely by DFT, which in a few left the potential's cell as it was.", "In our tests the cohesive energies of 22 transition metals missed by 0.4 eV per atom on average, and a compound carries its elements' errors in proportion.", "A label such as O1 counts that element's sites, in the structure's order.", "Our list of phases has no other structure of this formula, so none was compared.", "r²SCAN leaves the 4f electron of trivalent Ce at the Fermi level, which can make an insulator a metal. A partly filled 4f shell has several states in r²SCAN, and a calculation can end in one that is up to 0.1 eV per atom above the lowest.", "Beside the open 4f shell of trivalent Ce, Eu or Yb, the gap in r²SCAN usually opens at the 4f levels, and was 4 to 8 times too narrow in our tests on five oxides.", "r²SCAN can choose the wrong magnetic order, or give one to a crystal that really has none.", "The moment on Ce is the spin alone, without the orbital moment, which opposes the spin and is usually larger."], "caution": "Some of these results are doubtful; see the notes after them.", "values": {"formation_energy_eV_per_atom": -2.248, "energy_above_hull_meV_per_atom": 4, "cohesive_energy_eV_per_atom": 5.07, "band_gap_eV": 0.65, "density_g_per_cm3": 6.57, "volume_Å3_per_atom": 21.55, "magnetic_order": "ferromagnetic", "kind_of_order_is_decided_in_this_method": false, "net_moment_μB_per_formula_unit": 2.0, "formation_energy_with_spin_orbit_eV_per_atom": -2.242, "band_gap_with_spin_orbit_eV": 0.61, "dimensions_of_bonding": 3, "is_polar": false, "nearest_neighbours_Å": {"Ce–O": 2.39, "Ag–Te": 2.82, "Li–Te": 2.82}, "neighbours": {"Li": "4 Te at 2.82 Å and 4 Ag at 2.97 Å [LiTe₄ tetrahedron, angles 96 to 116°]", "Ag": "4 Te at 2.82 Å and 4 Li at 2.97 Å [AgTe₄ tetrahedron, angles 96 to 116°]", "Ce": "4 O at 2.39 Å and 4 Te at 3.51 Å [CeO₄Te₄ square antiprism; 1 more Te at 4.14 Å]", "O1": "4 Ce at 2.39 Å", "O2": "4 Ce at 2.39 Å", "Te": "2 Li at 2.82 Å, 2 Ag at 2.82 Å and 4 Ce at 3.51 Å"}, "shortest_distances_of_other_pairs_Å": {"Ce–Ce": 3.74}, "lowest_mixture_of_other_formulas": [{"formula": "Ce2O2Te", "space_group": "I4/mmm", "share_of_atoms": 0.625, "formation_energy_eV_per_atom": -3.214, "structure_is_from": "the Materials Project"}, {"formula": "Ag2Te", "space_group": "P2_1/c", "share_of_atoms": 0.188, "formation_energy_eV_per_atom": -0.103, "structure_is_from": "our own calculations"}, {"formula": "Li2Te", "space_group": "Fm-3m", "share_of_atoms": 0.188, "formation_energy_eV_per_atom": -1.196, "structure_is_from": "the Materials Project"}], "energy_above_that_mixture_meV_per_atom": 4}, "structure": {"cell": {"a": 4.201, "c": 9.769}, "sites": [["Li", "1a", 0, 0, 0], ["Ag", "1b", 0.5, 0.5, 0], ["Ce", "2g", 0, 0.5, 0.3838], ["O", "1c", 0.5, 0.5, 0.5], ["O", "1d", 0, 0, 0.5], ["Te", "2g", 0, 0.5, 0.8076]], "relaxed_in": "r²SCAN", "before_relaxation": {"source": "a calculated one from the Open Quantum Materials Database", "space_group": "P-4m2", "cell": {"a": 4.229, "c": 9.821}, "sites": [["Li", "1a", 0, 0, 0], ["Ag", "1b", 0.5, 0.5, 0], ["Ce", "2g", 0, 0.5, 0.3811], ["O", "1c", 0.5, 0.5, 0.5], ["O", "1d", 0, 0, 0.5], ["Te", "2g", 0, 0.5, 0.8086]]}}, "notes_on_the_results": {"notes": ["Through its 4 Te, Li shares edges with 4 Ag and 4 Ce, and corners with 4 Li (Li–Te–Li 96°) and 8 Ce. Through its 4 Te, Ag shares edges with 4 Li and 4 Ce, and corners with 4 Ag (Ag–Te–Ag 96°) and 8 Ce. Through its 4 O and 4 Te, Ce shares faces with 4 Ce, edges with 2 Li, 2 Ag and 4 Ce, and corners with 4 Li, 4 Ag and 4 Ce.", "The formation energy is relative to bcc Li, fcc Ag, fcc Ce, O₂ molecules and trigonal Te.", "The magnetic order is undecided, since no other order was obtained on this structure.", "A distortion to a lower symmetry shifts atoms by up to 0.01 Å, which is averaged out in the structure that is given.", "Whether the band gap is direct is left open, since the calculated cell, of 32 atoms, is nearly 4 copies of a smaller one, whose bands it folds together."]}, "run_times": {"relaxation_and_ground_state": ["The learned potential PET-MAD, first guess at the structure, which DFT may not use (8 atoms): 14 s on 4 vCPUs (AMD EPYC).", "r²SCAN single point, 11 runs (spin-polarised): from 46 s (8 atoms, 100 k-points, light settings) to 3.8 min (16 atoms, 128 k-points) on 4 vCPUs (Intel Xeon), summing to 19 min.", "r²SCAN single point, 2 runs (32 atoms, 32 k-points, spin-polarised, light settings): 6.2 to 10 min each on 16 vCPUs (Intel Xeon).", "r²SCAN relaxation (8 atoms, 100 k-points, spin-polarised, 5 steps): 3.3 min on 4 vCPUs (Intel Xeon).", "r²SCAN relaxation, 3 runs (32 atoms, spin-polarised): from 20 min (36 k-points, 6 steps) to 27 min (64 k-points, 2 steps) on 16 vCPUs (AMD EPYC), summing to 73 min.", "r²SCAN single point (8 atoms, 100 k-points, light settings): 10 s on 4 vCPUs (Intel Xeon).", "r²SCAN relaxation, with its SCF unconverged, 3 runs (32 atoms, spin-polarised): from 3.9 min (64 k-points) to 7.3 min (36 k-points) on 16 vCPUs, summing to 16 min.", "r²SCAN single point with band energies, 3 runs (32 atoms, spin-polarised): from 5.6 min (3×3×3 k-mesh, bands at 13 k-points) to 54 min (64 k-points, bands at 42 k-points) on 16 vCPUs, summing to 73 min.", "r²SCAN+SOC single point with band energies, with its SCF unconverged (32 atoms, 3×3×3 k-mesh, bands at 13 k-points): 1.9 h on 16 vCPUs (Intel Xeon).", "r²SCAN+SOC single point with band energies (32 atoms, 3×3×3 k-mesh, bands at 13 k-points): 89 min on 16 vCPUs (Intel Xeon).", "Together these used 103 vCPU-hours."]}}